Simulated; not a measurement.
{"formula": "Au6In", "space_group": "R-3", "property": "Mössbauer parameters", "of": {"nucleus": "197Au"}, "method": {"name": "r²SCAN", "program": "dft", "known_error": "Those of linear gold(I) were 11 to 38% too small, and those of square-planar gold(III) up to 1.9 mm/s off, most of all where the measured one is near zero."}, "notes": ["Spin–orbit coupling is left out, which can move the gradients at and beside Au and In. In our tests it moved some heavy elements' by next to nothing, and Bi's in Bi₂Se₃ by over half.", "Where the asymmetry is near 1, the signs and Vzz's axis say little."], "structure": {"cell": {"a": 12.315, "c": 2.914}, "sites": [["Au", "18f", 0.0524, 0.2421, 0.6324], ["In", "3a", 0, 0, 0]], "relaxed_in": "r²SCAN", "starting_structure": "a calculated one from the Alexandria database"}, "values": {"sites": {"Au": {"isomer_shift_mm_per_s": null, "quadrupole_splitting_mm_per_s": -0.7, "Vzz_1e21_V_per_m2": -5.88, "asymmetry": 0.86, "Vzz_axis": "at right angles to c"}}}, "ground_state": {"method": "r²SCAN", "program": "dft", "energy_above_hull_meV_per_atom": 66, "magnetic_order": "none"}, "notes_on_the_results": {"notes": ["The parameters are for atoms at rest. Velocities are for the γ ray of 77.3 keV. The splitting has the sign of eQVzz, for the ground level's tabulated quadrupole moment Q of +547 mb (Stone, IAEA, INDC(NDS)-0833, 2021).", "At Au the isomer shift comes out as −0.36 mm/s.", "By Löwdin's projections in the DFT code, Au's d orbitals hold 9.76 electrons, and dxy + dx²−y² − (dxz + dyz)/2 − dz² is −0.01, with z along the axis of Vzz. These counts move charge from anions to cations, so they compare only between sites with like neighbours, and to about 0.03 electron. A positive imbalance makes Vzz more positive, but uneven p orbitals, which aren't counted, often outweigh it.", "The isomer shift is against a source in Pt, from the density at the nucleus by a straight line that is fitted to the measured shifts of 12 sites. It misses those by nearly a fifth of their range, so the shift isn't given as a value."]}, "run_times": {"this_property": ["r²SCAN single point with electric field gradients (7 atoms, 3,430 k-points): 60 s on 16 vCPUs (Intel Xeon).", "r²SCAN single point with electric field gradients on a coarser k-mesh as a check (7 atoms, 1,728 k-points): 1.8 min on 4 vCPUs (Intel Xeon).", "r²SCAN single point (7 atoms, 640 k-points): 27 s on 4 vCPUs (AMD EPYC).", "Together these used 25 vCPU-minutes."]}}